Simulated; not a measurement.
{"formula": "K2(N3)I", "space_group": "P4/mbm", "property": "refractive index and optical absorption", "method": {"name": "r²SCAN with spin–orbit coupling, by independent particles, with the shift that would give HSE06's gap without the coupling, and without excitons, local fields or phonons", "program": "dft", "known_error": "In our tests it missed 15 measured gaps of compounds of Tl, Pb or Bi by 0.4 eV on average, mostly too low, and eight refractive indices were 4% too high."}, "notes": ["Each transition is smeared by 0.1 eV, which limits how well an onset is placed.", "Local fields, which are strong in a molecule or a molecular ion, would lower the index most along its bonds, and can halve the birefringence.", "The onsets rest on HSE06's gap, which is too narrow in such halides, and leave out excitons, which lower a real edge and so take back part of that error. In our tests on five, that gap lay from 1.5 eV under the measured edge of absorption to 0.3 above it.", "The remaining notes are on the crystal's structure and ground state.", "r²SCAN makes azides too stable beside N₂. So an azide can seem stable though the real one would release energy by giving off N₂.", "The gap in r²SCAN is typically 20 to 30% too narrow, by our tests.", "With spin–orbit coupling a gap in r²SCAN is usually too narrow, so it needn't be nearer the real one than the gap without."], "values": {"refractive_index_at_long_wavelengths": 1.77, "electronic_permittivity": 3.13, "refractive_index_at_589_nm": 1.81, "refractive_index_at_589_nm_by_polarisation": {"across c": 1.89, "along c": 1.65}, "birefringence_at_long_wavelengths": 0.209, "birefringence_at_589_nm": 0.234, "abbe_number": 27, "onset_of_direct_absorption_at_1_per_μm_eV": 5.13, "onset_above_band_gap_eV": 0.17, "onset_of_direct_absorption_at_10_per_μm_eV": 5.73, "direct_absorption_at_589_nm_per_μm": 0, "efficiency_of_an_ideal_solar_cell_0.5_μm_thick_by_direct_absorption_percent": 0.0}, "structure": {"cell": {"a": 6.077, "c": 7.712}, "sites": [["K", "4e", 0, 0, 0.2661], ["N", "2c", 0, 0.5, 0.5], ["N", "4h", 0.1368, 0.6368, 0.5], ["I", "2d", 0, 0.5, 0]], "relaxed_in": "r²SCAN", "starting_structure": "a calculated one, made by putting other elements into a structure from the Materials Project or the Crystallography Open Database and relaxing it with the learned potential PET-OMat"}, "ground_state": {"method": "r²SCAN", "program": "dft", "energy_above_hull_meV_per_atom": 8, "magnetic_order": "none"}, "notes_on_the_results": {"notes": ["Every transition is moved up by 0.59 eV, which without the coupling would make the least direct gap 5.28 eV, as in HSE06. The coupling narrows r²SCAN's least direct gap by 0.22 eV, to 4.46 eV, which the shift makes 5.06 eV. It narrows r²SCAN's band gap by 0.12 eV, and the same change turns the 5.08 eV in HSE06 into 4.96 eV.", "Some polarisation reaches 1 per μm at 5.10 eV, and at 5.62 eV all of them do, a spread of 0.52 eV. By axis, it is first reached at 5.10 eV across c and 5.62 eV along c.", "Up to 12 eV, the mean ε₂, smoothed by 0.1 eV, has peaks of 9.1 at 6.4 eV and 4.1 at 7.8 eV.", "Without the coupling, by the same functional and shift, absorption would reach 1 per μm at 5.39 eV, which is 0.31 eV above its band gap of 5.08 eV; the spread between polarisations would be 0.71 eV; the index at 589 nm would be 1.81; the Abbe number would be 27.4; a film's efficiency would be 0.0%."]}, "run_times": {"this_property": ["HSE06 single point with band energies (12 atoms, 3×3×3 k-mesh, bands at 6 k-points): 20 s on 16 vCPUs (Intel Xeon).", "r²SCAN+SOC single point with band energies (12 atoms, 36 k-points, with a search for the band edges over many further k-points): 9 s on 16 vCPUs (Intel Xeon).", "r²SCAN+SOC single point with independent-particle optics (12 atoms, 72 k-points, 4,608-point k-mesh for the optics, 206 bands): 8.7 min on 16 vCPUs (Intel Xeon).", "r²SCAN single point with independent-particle optics (12 atoms, 72 k-points, 4,608-point k-mesh for the optics, 103 bands): 49 s on 16 vCPUs (Intel Xeon).", "r²SCAN single point with independent-particle optics (12 atoms, 64 k-points, 103 bands, k·p interpolation between the k-points): 65 s on 4 vCPUs (Intel Xeon).", "Together these used 2.7 vCPU-hours."]}}